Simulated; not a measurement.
{"formula": "RuGe", "space_group": "P2_13", "property": "relaxed structure and ground state", "method": {"name": "revPBE", "program": "dft", "in_general": "The crystal is relaxed with density functional theory in a plane-wave PAW code, using revPBE, a GGA functional, with spin. DFT starts from a learned potential's guess (PET-MAD or PET-OMat) where that lies near the starting structure, and from the starting structure too where the guess goes far. A few collinear magnetic orders are tried wherever a moment survives, and the relaxation keeps the starting symmetry unless such an order lowers it. All this is at 0 K, for perfectly ordered crystals, without zero-point energy, spin–orbit coupling, a Hubbard U or long-range dispersion forces."}, "values": {"volume_Å3_per_atom": 14.82, "density_g_per_cm3": 9.73, "formation_energy_eV_per_atom": -0.248, "band_gap_eV": 0.13, "least_direct_gap_eV": 0.23, "magnetic_order": "none"}, "structure": {"cell": {"a": 4.912}, "sites": [["Ru", "4a", 0.3726, 0.3726, 0.3726], ["Ge", "4a", 0.6637, 0.6637, 0.6637]], "relaxed_in": "revPBE", "starting_structure": "a calculated one from the Materials Project", "before_relaxation": {"space_group": "P2_13", "cell": {"a": 4.857}, "sites": [["Ru", "4a", 0.3725, 0.3725, 0.3725], ["Ge", "4a", 0.664, 0.664, 0.664]]}}, "notes_on_the_results": {"notes": ["Relaxed RuGe: space group P2_13, 8 atoms in the primitive cell, 14.82 Å³ per atom, 9.73 g/cm³", "Neighbours: Ru has 7 Ge (1 at 2.48, 3 at 2.50 and 3 at 2.83 Å) and 6 Ru at 3.01 Å. Ge has 7 Ru (1 at 2.48, 3 at 2.50 and 3 at 2.83 Å). The shortest Ge–Ge distance is 3.06 Å.", "Formation energy: −0.248 eV per atom, from hcp Ru (space group P6_3/mmc) and Ge (space group Fd-3m).", "Magnetism: no moments survive from a start with parallel spins.", "Band gap (revPBE): 0.13 eV, indirect, from a point near k = (0.21, 0, 0) to a point near k = (0.27, 0.24, 0). The least direct gap is 0.23 eV, at a point near k = (0.27, 0.16, 0). Here k is in the reciprocal axes of the conventional cell."]}, "run_times": {"this_calculation": ["revPBE single point, 4 runs (8 atoms): from 3 s (5×5×5 k-mesh, light settings) to 6 s (432 k-points) on 4 vCPUs (AMD EPYC), summing to 18 s.", "revPBE relaxation (8 atoms, 250 k-points, 5 steps): 7 s on 4 vCPUs (AMD EPYC).", "revPBE single point with band energies, 3 runs (8 atoms, 250 k-points): from 5 s (bands at 27 k-points) to 8 s (bands at 71 k-points) on 4 vCPUs (AMD EPYC), summing to 19 s.", "Together these used 2.9 vCPU-minutes."]}}